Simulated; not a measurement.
{"material": "amorphous SiO₂/largely crystalline HfO₂ with an oxide layer of 50% Li and 50% Lu", "family": "dipole layers between amorphous silica and largely crystalline hafnia", "design": {"dopant": "Li", "codopant": "Lu", "share": 50}, "added_cations_1e14_per_cm2": {"Li": 3.63, "Lu": 3.63}, "method": "Learned potentials made this structure. NEP89 quenched the two films, and PET-MAD relaxed them, and then, with every mass set to 25 u, melted the middle of the stack at 5000 K, held it at 3200 K for 4.5 ps, cooled it to 1400 K in 9 ps and then to 100 K, and relaxed it. r²SCAN at 500 eV (PAW, Γ point, dipole correction) then relaxed it for up to 12 steps, towards 0.12 eV/Å. Atoms tagged 0 stayed where the potentials put them, and those tagged 2 moved as one body. The undoped stacks' and crystalline oxides' values were calculated beforehand in the DFT code, with the same PAW files. A threshold shift is the vacuum step of a blank, which is the same stack with a layer of HfO₂, less this stack's.", "check_against_measurements": "This method missed its check: for six elements, differences between mean shifts were 0.32 V off, where 0.25 was allowed and predicting no change gives 0.44. That supports a large change's direction, and not its size. The other quantities are unchecked. No measured shift was compared for Li. No measured shift was compared for Lu.", "limits": "There is no silicon channel, gate metal or fixed charge, and the layer was put at the interface by hand. The potentials have no explicit long-range electrostatics. PET-MAD's energies favour large dipoles more than r²SCAN's do, so it probably exaggerates differences between layers. The slab's free faces can set its gap. The melt's height is fixed by an assumed volume for each oxide, which the added thickness mostly repeats.", "note": "This is one small glass. Its step scatters from glass to glass by 0.6 to 1.2 V, depending on the layer, so only the mean of many is a prediction. A state's shares are as the DFT code divides it among the atoms, and another division would give other shares.", "zero_of_the_shifts": "The blank only adds HfO₂ to HfO₂, which should shift nothing, yet its vacuum step lies 0.26 ± 0.05 V from that of the stack with no layer, for an unknown cause. So the zero of these shifts is unsure by about that much, and those from the blank were mostly more negative than the measured ones.", "threshold_shift_of_all_cells_V": {"mean": -0.632, "standard_error": 0.084, "cells": 128, "mean_from_the_stack_with_no_layer": -0.367}, "r2SCAN": {"vacuum_step_hafnia_less_silica_eV": -0.262, "slab_gap_eV": 4.081, "highest_filled_state_shares": {"O": 0.93, "Si": 0.0, "Hf": 0.06, "Li": 0.0, "Lu": 0.0}, "lowest_empty_state_shares": {"O": 0.64, "Si": 0.08, "Hf": 0.18, "Li": 0.05, "Lu": 0.05}, "threshold_shift_V": -1.383, "largest_force_left_eV_per_angstrom": 0.051, "dopants": {"Li": {"effective_coordination_number": 2.84, "oxygen_bond_angstrom": 1.981, "share_of_its_oxygens_on_Si": 0.67, "share_of_its_oxygens_on_Hf": 0.58}, "Lu": {"effective_coordination_number": 5.33, "oxygen_bond_angstrom": 2.191, "share_of_its_oxygens_on_Si": 0.31, "share_of_its_oxygens_on_Hf": 0.62}}, "Si_O_Si_bridges": 41, "oxygens_on_one_Si": 14, "O_O_bonds": 0}, "structure_from_the_learned_potentials": {"cell_angstrom": [10.5, 10.5, 28.0], "elements": "O Si Si O O Si Si O O Si O O Si O O O O O Si O O O O O O O O O Si O O Si O O O Si Si O O O Si O O O Si O O Si O O Si Si Si O Si O O O O Si O O Si Si Si O Si Si O O O O O O Hf O Hf Hf O O O O Hf Hf O Hf O O O O O O Hf Hf O O Hf Hf O O Hf O O Hf Hf O O O O Hf Hf O O Hf O O Hf O O O O O Hf O O Hf O Hf O Hf O O O O Hf O O O Hf O O O O Hf Li O Lu O Li O O O Lu Lu Lu O Li O Li O", "tags": "0111010000010110100011110101010100000000111101111010001110010101110110011122112221212211122212112211221222211112112111221212121112222212112211211111111111111111", "positions_angstrom": [[0.079, 10.281, 7.533], [8.191, 2.539, 11.699], [6.964, 5.886, 10.519], [1.123, 3.898, 9.73], [1.404, 2.57, 7.329], [6.711, 3.207, 9.02], [5.028, 10.358, 6.897], [2.867, 2.865, 5.219], [10.083, 4.404, 7.552], [9.795, 4.608, 5.941], [2.537, 8.238, 8.301], [7.939, 2.849, 10.097], [1.362, 2.436, 5.708], [8.252, 8.569, 11.774], [5.672, 2.033, 9.451], [9.0, 10.304, 5.374], [6.851, 7.408, 9.854], [5.268, 10.115, 8.476], [1.043, 3.939, 8.129], [8.203, 4.44, 5.59], [8.704, 9.21, 9.182], [5.913, 5.891, 11.776], [8.483, 5.637, 10.946], [1.342, 6.44, 9.986], [4.459, 1.349, 6.594], [10.38, 10.432, 11.923], [0.972, 0.906, 5.317], [4.428, 0.473, 11.053], [0.024, 10.211, 5.895], [2.259, 4.744, 11.844], [4.045, 9.175, 6.364], [6.996, 3.64, 14.256], [6.815, 3.069, 7.373], [0.403, 8.743, 5.374], [2.076, 5.134, 7.734], [9.358, 0.05, 8.585], [3.682, 5.298, 7.956], [0.218, 3.483, 5.18], [10.279, 6.094, 5.491], [7.656, 1.917, 5.254], [5.526, 6.196, 13.319], [0.126, 7.982, 12.816], [0.639, 8.774, 10.12], [0.534, 6.101, 14.669], [0.621, 7.326, 6.114], [3.65, 5.219, 9.592], [7.453, 3.561, 12.678], [5.491, 0.464, 9.851], [6.712, 10.113, 10.467], [2.228, 7.192, 5.904], [0.75, 8.99, 11.734], [4.264, 2.882, 6.065], [7.805, 0.562, 6.119], [8.265, 0.832, 7.664], [0.181, 1.369, 11.115], [2.28, 9.272, 12.129], [6.426, 4.768, 9.4], [6.435, 10.212, 6.115], [4.238, 3.925, 7.322], [7.105, 8.163, 15.11], [4.31, 6.599, 7.202], [7.175, 9.721, 14.6], [3.308, 7.849, 6.912], [2.187, 5.091, 10.332], [1.16, 7.716, 8.995], [10.052, 1.064, 9.656], [7.058, 3.302, 5.802], [7.594, 8.774, 10.296], [4.041, 6.657, 13.616], [5.545, 3.432, 5.185], [0.199, 7.421, 7.699], [9.845, 2.642, 11.717], [10.046, 8.67, 17.01], [4.617, 7.296, 18.924], [4.214, 3.79, 21.294], [0.333, 3.793, 22.768], [5.753, 9.263, 18.468], [8.602, 9.979, 13.178], [5.63, 5.545, 20.811], [3.1, 5.54, 21.006], [2.774, 0.288, 22.816], [2.038, 8.572, 15.826], [6.878, 2.039, 22.394], [0.758, 5.808, 18.676], [8.352, 5.54, 21.006], [6.879, 9.038, 22.394], [6.501, 8.001, 16.583], [4.368, 0.199, 19.24], [9.827, 7.322, 19.18], [8.024, 7.288, 22.818], [5.583, 3.793, 22.766], [5.627, 2.043, 20.808], [3.257, 7.343, 17.22], [1.629, 9.037, 22.396], [10.02, 2.441, 16.779], [4.45, 5.666, 16.866], [1.629, 5.539, 22.396], [4.216, 7.29, 21.295], [4.215, 9.225, 16.979], [7.912, 1.09, 12.334], [1.629, 2.039, 22.394], [0.333, 0.292, 22.767], [9.394, 3.528, 19.192], [9.466, 3.79, 21.294], [9.465, 7.291, 21.294], [0.332, 7.294, 22.77], [0.378, 2.043, 20.81], [1.899, 7.676, 18.728], [7.347, 5.714, 18.144], [0.187, 8.065, 15.093], [5.454, 5.356, 18.586], [3.101, 9.039, 21.006], [1.376, 3.841, 18.272], [8.41, 7.333, 17.555], [8.024, 0.288, 22.817], [9.799, 5.542, 17.283], [2.93, 0.066, 16.301], [3.11, 0.611, 14.382], [2.774, 7.286, 22.818], [3.1, 2.041, 21.005], [3.901, 1.796, 16.931], [8.351, 9.04, 21.006], [3.048, 0.516, 12.411], [2.775, 3.789, 22.82], [1.852, 5.955, 16.958], [9.465, 0.29, 21.293], [10.008, 9.968, 14.582], [5.17, 1.926, 18.554], [9.832, 0.327, 19.176], [4.214, 0.29, 21.293], [5.582, 0.294, 22.767], [0.38, 5.544, 20.812], [8.351, 2.041, 21.004], [5.582, 7.293, 22.769], [0.462, 9.202, 18.695], [0.379, 9.043, 20.81], [2.55, 3.965, 14.953], [7.553, 8.596, 18.743], [6.88, 5.539, 22.396], [5.63, 9.043, 20.811], [6.418, 0.567, 17.71], [4.348, 3.778, 19.231], [8.025, 3.789, 22.818], [0.282, 2.182, 18.621], [9.675, 4.371, 10.382], [8.218, 4.047, 15.196], [8.264, 3.882, 17.339], [1.397, 0.306, 17.618], [6.423, 0.777, 15.727], [6.52, 7.344, 13.861], [6.13, 3.496, 17.511], [6.088, 2.429, 14.827], [2.309, 5.593, 13.669], [4.477, 3.642, 15.829], [0.727, 4.325, 16.049], [8.614, 7.534, 15.324], [9.973, 0.462, 16.236], [1.734, 1.582, 11.403], [9.142, 6.846, 12.2], [5.793, 4.821, 14.221]]}, "structure_after_r2SCAN": {"cell_angstrom": [10.5, 10.5, 28.0], "elements": "O Si Si O O Si Si O O Si O O Si O O O O O Si O O O O O O O O O Si O O Si O O O Si Si O O O Si O O O Si O O Si O O Si Si Si O Si O O O O Si O O Si Si Si O Si Si O O O O O O Hf O Hf Hf O O O O Hf Hf O Hf O O O O O O Hf Hf O O Hf Hf O O Hf O O Hf Hf O O O O Hf Hf O O Hf O O Hf O O O O O Hf O O Hf O Hf O Hf O O O O Hf O O O Hf O O O O Hf Li O Lu O Li O O O Lu Lu Lu O Li O Li O", "tags": "0111010000010110100011110101010100000000111101111010001110010101110110011122112221212211122212112211221222211112112111221212121112222212112211211111111111111111", "positions_angstrom": [[0.079, 10.281, 7.533], [8.186, 2.588, 11.652], [6.928, 5.94, 10.447], [1.111, 3.916, 9.725], [1.404, 2.57, 7.329], [6.698, 3.239, 9.006], [5.028, 10.358, 6.897], [2.867, 2.865, 5.219], [10.083, 4.404, 7.552], [9.795, 4.608, 5.941], [2.537, 8.238, 8.301], [7.944, 2.89, 10.047], [1.362, 2.436, 5.708], [8.243, 8.585, 11.723], [5.658, 2.066, 9.433], [9.0, 10.304, 5.374], [6.792, 7.466, 9.797], [5.268, 10.115, 8.476], [1.043, 3.939, 8.129], [8.203, 4.44, 5.59], [8.71, 9.194, 9.141], [5.853, 5.903, 11.672], [8.453, 5.709, 10.858], [1.345, 6.459, 9.994], [4.459, 1.349, 6.594], [10.366, 10.484, 11.877], [0.972, 0.906, 5.317], [4.45, 0.482, 11.024], [0.024, 10.211, 5.895], [2.276, 4.732, 11.832], [4.045, 9.175, 6.364], [6.94, 3.694, 14.144], [6.815, 3.069, 7.373], [0.403, 8.743, 5.374], [2.076, 5.134, 7.734], [9.358, 0.05, 8.585], [3.682, 5.298, 7.956], [0.218, 3.483, 5.18], [10.279, 6.094, 5.491], [7.656, 1.917, 5.254], [5.479, 6.241, 13.21], [0.11, 8.029, 12.742], [0.625, 8.811, 10.075], [0.426, 6.112, 14.526], [0.621, 7.326, 6.114], [3.646, 5.222, 9.585], [7.415, 3.634, 12.571], [5.51, 0.493, 9.829], [6.773, 10.188, 10.414], [2.228, 7.192, 5.904], [0.737, 9.051, 11.685], [4.264, 2.882, 6.065], [7.805, 0.562, 6.119], [8.265, 0.832, 7.664], [0.171, 1.418, 11.078], [2.27, 9.336, 12.056], [6.408, 4.808, 9.329], [6.435, 10.212, 6.115], [4.238, 3.925, 7.322], [7.032, 8.199, 14.981], [4.31, 6.599, 7.202], [7.098, 9.765, 14.496], [3.308, 7.849, 6.912], [2.184, 5.101, 10.328], [1.157, 7.726, 8.993], [10.035, 1.1, 9.626], [7.058, 3.302, 5.802], [7.585, 8.799, 10.254], [4.005, 6.739, 13.494], [5.545, 3.432, 5.185], [0.199, 7.421, 7.699], [9.84, 2.698, 11.674], [10.007, 8.645, 16.892], [4.541, 7.309, 18.793], [4.138, 3.81, 21.156], [0.256, 3.813, 22.63], [5.682, 9.278, 18.358], [8.565, 10.011, 13.121], [5.554, 5.565, 20.673], [3.024, 5.56, 20.868], [2.698, 0.308, 22.678], [2.002, 8.578, 15.677], [6.802, 2.059, 22.256], [0.676, 5.838, 18.54], [8.276, 5.56, 20.868], [6.803, 9.058, 22.256], [6.411, 7.992, 16.438], [4.281, 0.226, 19.102], [9.744, 7.343, 19.046], [7.948, 7.308, 22.68], [5.507, 3.813, 22.628], [5.551, 2.063, 20.67], [3.184, 7.354, 17.09], [1.553, 9.057, 22.258], [9.948, 2.46, 16.647], [4.371, 5.672, 16.736], [1.553, 5.559, 22.258], [4.14, 7.31, 21.157], [4.152, 9.236, 16.872], [7.913, 1.151, 12.303], [1.553, 2.059, 22.256], [0.257, 0.312, 22.629], [9.314, 3.54, 19.053], [9.39, 3.81, 21.156], [9.389, 7.311, 21.156], [0.256, 7.314, 22.632], [0.302, 2.064, 20.672], [1.828, 7.693, 18.599], [7.272, 5.745, 18.023], [0.142, 8.072, 14.999], [5.381, 5.38, 18.461], [3.025, 9.059, 20.868], [1.288, 3.871, 18.134], [8.332, 7.36, 17.416], [7.948, 0.308, 22.679], [9.719, 5.569, 17.14], [2.89, 0.085, 16.207], [3.085, 0.647, 14.298], [2.698, 7.306, 22.68], [3.024, 2.061, 20.867], [3.842, 1.818, 16.811], [8.275, 9.06, 20.868], [3.044, 0.571, 12.346], [2.699, 3.809, 22.682], [1.76, 5.987, 16.807], [9.388, 0.31, 21.155], [9.97, 10.001, 14.498], [5.108, 1.942, 18.443], [9.773, 0.35, 19.036], [4.138, 0.31, 21.155], [5.506, 0.314, 22.629], [0.304, 5.564, 20.674], [8.275, 2.061, 20.866], [5.506, 7.313, 22.631], [0.389, 9.217, 18.577], [0.303, 9.063, 20.672], [2.488, 3.994, 14.853], [7.502, 8.651, 18.579], [6.803, 5.559, 22.258], [5.553, 9.063, 20.673], [6.345, 0.583, 17.596], [4.275, 3.797, 19.091], [7.949, 3.809, 22.68], [0.209, 2.205, 18.496], [9.64, 4.431, 10.321], [8.173, 4.079, 15.074], [8.192, 3.915, 17.223], [1.322, 0.317, 17.466], [6.386, 0.818, 15.625], [6.488, 7.39, 13.706], [6.067, 3.516, 17.39], [6.031, 2.471, 14.685], [2.271, 5.663, 13.629], [4.414, 3.66, 15.723], [0.628, 4.331, 15.918], [8.548, 7.599, 15.176], [9.998, 0.528, 16.124], [1.728, 1.631, 11.332], [9.113, 6.864, 12.185], [5.741, 4.875, 14.119]]}, "run_times": ["melt and quench of 2 cells with the learned potential PET-MAD, 64 runs (160 atoms): 1,886 to 5,383 s each on 4 vCPUs (AMD EPYC, Intel Xeon).", "r²SCAN relaxation, 128 runs (160 atoms): 102 to 1,441 s each on 16 vCPUs (AMD EPYC, Intel Xeon).", "HSE06 single point, 4 runs (160 atoms): 375 to 519 s each on 16 vCPUs (AMD EPYC)."]}